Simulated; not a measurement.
{"material": "amorphous Hf₃₃Ta₃₀Al₂₇La₁₀ oxide", "family": "amorphous high-κ oxides", "design": {"base": "Hf", "second": "La", "second_percent": 10, "third": "Ta", "third_percent": 30, "fourth": "Al", "fourth_percent": 27, "nitrogen": 0}, "nominal_atomic_percent": {"Al": 9.11, "Hf": 11.13, "La": 3.37, "O": 66.27, "Ta": 10.12}, "method": "One cell of this glass, which learned potentials quenched from the melt and DFT then relaxed. One cell's values scatter about the glass's. Springs kept the hot anions from pairing. So fast a quench leaves more disorder than a real glass has, and the composition may really crystallise or unmix. VASP then calculated the cells in r²SCAN+rVV10 at one k-point, without spin. A cell counts as relaxed if no force is over 0.15 eV/Å. A learned potential proposes how the ions follow a strain or a field, and directions in which it slides are pinned. That can leave one cell's modulus a fifth too high. The moduli are Voigt's averages, an upper bound. Neighbours are counted within 1.32 times the cation's usual distance to its three nearest anions, and their means are over the cations. The mean bond length averages each kind of bond's median. The formation energy is from the elements' crystals and molecules, whose runs had their own cutoff and k-meshes, with no correction. The electrons' responses are plain r²SCAN's. The spectrum is of independent electrons on a finer mesh, with the empty bands raised by HSE06's shift. Tauc's line is fitted where α is 30,000 to 200,000 per cm, and no gap is given where it ends well below the cells' lowest transitions. The index is at 633 nm, from ε∞ in a finite field, with that spectrum's dispersion.", "check_against_measurements": {"summary": "Against measurements on dense films and bulk glasses of oxides and oxynitrides, this method's mean error, and its root-mean-square error in a change, were: density 1% low and 5% (45 cases); Young's modulus 18% low and 21% (29 cases); index 1% high and 3% (34 cases); dielectric constant κ 3% low and 37% (76 cases); Tauc gap 13% low and 23% (31 cases, and 1 with no value). Over amorphous materials of all sorts, they were 1% high and 2% for 50 bond lengths, and 1% high and 13% for 53 coordination numbers. No formation energy or thermal conductivity was compared.", "properties": {"density": {"bar": "met", "least_change_taken_as_resolved": "12%"}, "Young's modulus": {"bar": "missed, with an error in a change of 21% (23% among films), against a bar of 11% and 64% for predicting no change", "least_change_taken_as_resolved": "26%"}, "refractive index": {"bar": "missed, with an error in a change of 4.1% among films, against a bar of 3.5% and 19% for predicting no change", "least_change_taken_as_resolved": "7%"}, "dielectric constant κ": {"bar": "missed, with an error in a change of 37% (45% among films), against a bar of 15% and 90% for predicting no change", "least_change_taken_as_resolved": "57%"}, "Tauc gap": {"bar": "missed, with an error in a change of 23%, against a bar of 9% and 39% for predicting no change", "least_change_taken_as_resolved": "26%"}, "mean bond length": {"bar": "missed, with an error in a change of 2.7% among films, against a bar of 2% and 22% for predicting no change", "least_change_taken_as_resolved": "4%"}, "mean coordination number": {"bar": "missed, with an error in a change of 13% (15% among films), against a bar of 10% and 69% for predicting no change", "least_change_taken_as_resolved": "17%"}}}, "atoms_in_the_cell": {"Al": 8, "Hf": 11, "La": 4, "O": 65, "Ta": 10}, "density_g_per_cm3": 7.51, "youngs_modulus_gpa": 132.522, "mean_coordination": 6.061, "mean_bond_length_angstrom": 2.085, "formation_energy_ev_per_atom": -3.419, "static_dielectric_constant": 19.347, "refractive_index": 2.034, "tauc_gap_ev": 4.94, "bulk_modulus_gpa": 124.892, "shear_modulus_gpa": 50.078, "electronic_dielectric_constant": 4.008, "hse06_gap_between_levels_at_gamma_ev": 4.645, "failures": [], "structure_from_the_learned_potential": {"cubic_cell_side_angstrom": 10.763, "positions_angstrom": {"Al": [[5.278, 8.951, 4.448], [2.648, 9.986, 8.664], [5.351, 2.564, 7.81], [6.784, 7.279, 6.118], [0.305, 7.467, 8.962], [9.405, 9.26, 2.711], [6.042, 6.739, 0.31], [0.232, 2.728, 9.358]], "Hf": [[8.452, 8.464, 0.003], [9.621, 3.914, 1.733], [4.357, 4.326, 2.097], [10.023, 1.571, 3.974], [7.28, 0.902, 1.989], [1.59, 10.223, 4.275], [1.365, 4.678, 4.123], [2.985, 2.296, 10.352], [7.61, 6.42, 3.248], [5.779, 9.815, 7.409], [4.983, 9.953, 10.57]], "La": [[8.673, 4.263, 6.763], [10.442, 10.211, 7.263], [1.195, 10.128, 0.831], [1.671, 4.891, 7.482]], "O": [[10.582, 9.058, 5.226], [9.285, 7.661, 3.538], [3.166, 0.943, 4.945], [0.248, 5.382, 2.159], [6.036, 5.622, 6.299], [10.582, 5.107, 5.393], [7.624, 0.54, 7.105], [4.534, 10.128, 3.392], [1.848, 8.737, 2.909], [3.325, 5.364, 5.282], [1.77, 3.221, 5.675], [2.392, 9.146, 5.792], [3.798, 8.87, 1.003], [4.505, 1.067, 7.314], [6.119, 1.586, 3.577], [2.315, 0.567, 2.639], [0.334, 3.117, 3.272], [6.676, 7.868, 4.377], [1.041, 1.537, 10.567], [2.816, 6.912, 7.466], [4.017, 3.467, 6.927], [6.297, 8.369, 10.451], [6.171, 5.437, 9.903], [4.846, 2.788, 9.539], [2.986, 4.371, 0.257], [3.658, 2.396, 1.538], [8.417, 6.494, 5.708], [1.131, 6.032, 9.53], [4.065, 3.186, 3.846], [7.562, 1.644, 0.016], [5.374, 0.525, 1.291], [8.963, 2.046, 2.205], [3.201, 0.217, 10.107], [4.718, 6.359, 1.383], [10.08, 8.775, 1.124], [6.228, 0.054, 9.174], [5.754, 5.127, 3.641], [8.54, 4.731, 3.175], [0.237, 3.9, 0.071], [7.096, 2.859, 8.462], [7.536, 6.878, 1.316], [1.992, 2.828, 8.578], [7.913, 9.801, 1.786], [10.609, 10.561, 2.997], [8.79, 10.067, 9.522], [8.762, 2.347, 5.369], [4.058, 7.634, 3.891], [1.38, 6.806, 4.782], [10.694, 7.354, 7.198], [1.145, 9.083, 9.076], [8.269, 0.275, 4.022], [6.203, 2.856, 5.957], [6.033, 3.57, 1.294], [2.664, 5.484, 2.604], [7.182, 8.462, 7.341], [4.22, 9.234, 8.626], [10.367, 3.982, 8.148], [1.915, 0.394, 7.558], [9.786, 1.539, 8.646], [8.404, 4.157, 0.113], [0.467, 0.798, 5.4], [5.99, 10.381, 5.43], [9.46, 7.367, 9.59], [1.795, 7.252, 0.822], [4.924, 8.209, 6.143]], "Ta": [[3.119, 7.43, 5.762], [5.007, 4.412, 5.28], [6.7, 3.704, 10.323], [10.261, 7.178, 5.339], [1.411, 5.391, 0.576], [3.161, 7.551, 2.16], [4.086, 1.165, 3.041], [2.776, 1.831, 6.563], [7.118, 1.193, 5.26], [8.009, 0.961, 9.068]]}}, "structure_relaxed_by_dft": {"cubic_cell_side_angstrom": 10.728, "positions_angstrom": {"Al": [[5.256, 8.917, 4.43], [2.636, 9.929, 8.657], [5.328, 2.523, 7.773], [6.749, 7.23, 6.112], [0.287, 7.443, 8.919], [9.273, 9.365, 2.845], [6.016, 6.729, 0.292], [0.231, 2.709, 9.305]], "Hf": [[8.432, 8.432, 0.081], [9.597, 3.926, 1.719], [4.35, 4.318, 2.065], [10.042, 1.602, 3.952], [7.229, 0.966, 1.929], [1.601, 10.196, 4.244], [1.376, 4.675, 4.113], [2.961, 2.271, 10.327], [7.55, 6.38, 3.249], [5.767, 9.751, 7.396], [4.965, 9.927, 10.538]], "La": [[8.652, 4.231, 6.738], [10.423, 10.159, 7.216], [1.152, 10.046, 0.834], [1.713, 4.867, 7.454]], "O": [[10.572, 9.067, 5.151], [9.202, 7.68, 3.574], [3.182, 0.951, 4.907], [0.231, 5.412, 2.128], [6.01, 5.576, 6.302], [10.564, 5.118, 5.382], [7.632, 0.501, 7.077], [4.528, 10.084, 3.368], [1.848, 8.71, 2.893], [3.319, 5.35, 5.265], [1.771, 3.226, 5.624], [2.406, 9.141, 5.762], [3.804, 8.833, 1.0], [4.463, 1.03, 7.289], [6.143, 1.561, 3.575], [2.321, 0.554, 2.591], [0.377, 3.129, 3.217], [6.651, 7.836, 4.38], [1.026, 1.528, 10.521], [2.775, 6.925, 7.45], [3.994, 3.434, 6.891], [6.287, 8.359, 10.423], [6.114, 5.416, 9.864], [4.829, 2.752, 9.505], [2.983, 4.369, 0.228], [3.608, 2.416, 1.534], [8.374, 6.446, 5.687], [1.119, 6.005, 9.469], [4.092, 3.17, 3.82], [7.543, 1.67, 10.723], [5.317, 0.572, 1.273], [8.916, 2.072, 2.234], [3.181, 0.208, 10.084], [4.711, 6.33, 1.377], [9.987, 8.782, 1.263], [6.213, 0.065, 9.14], [5.75, 5.106, 3.633], [8.532, 4.721, 3.191], [0.232, 3.877, 0.056], [7.074, 2.85, 8.418], [7.495, 6.848, 1.322], [1.986, 2.772, 8.513], [7.819, 9.829, 1.781], [10.61, 10.592, 2.985], [8.786, 10.034, 9.541], [8.74, 2.333, 5.32], [4.057, 7.591, 3.881], [1.374, 6.81, 4.75], [10.595, 7.427, 7.166], [1.132, 9.04, 9.062], [8.339, 0.151, 4.05], [6.181, 2.796, 5.949], [6.011, 3.503, 1.295], [2.653, 5.466, 2.585], [7.164, 8.391, 7.352], [4.21, 9.186, 8.618], [10.353, 3.984, 8.111], [1.9, 0.342, 7.541], [9.764, 1.539, 8.572], [8.366, 4.177, 0.118], [0.537, 0.851, 5.4], [5.977, 10.325, 5.417], [9.461, 7.325, 9.65], [1.789, 7.247, 0.794], [4.91, 8.169, 6.133]], "Ta": [[3.098, 7.408, 5.73], [4.995, 4.358, 5.268], [6.668, 3.683, 10.273], [10.203, 7.168, 5.289], [1.399, 5.383, 0.551], [3.151, 7.518, 2.154], [4.07, 1.166, 3.018], [2.729, 1.794, 6.547], [7.137, 1.138, 5.223], [7.999, 0.935, 9.026]]}}, "run_times": ["melt and quench on the learned potential PET-MAD-S 1.6 (with VASP's single points, to correct its pressure), 6 runs (98 to 103 atoms): 5,020 to 6,305 s each on 4 vCPUs (AMD EPYC).", "r²SCAN+rVV10 relaxation in VASP, 6 runs (98 to 103 atoms): 268 to 1,763 s each on 16 vCPUs (AMD EPYC, Intel Xeon).", "r²SCAN response to a field in VASP, 4 runs (98 atoms): 2,734 to 3,193 s each on 16 vCPUs (AMD EPYC).", "r²SCAN response to a field in VASP (again, by damped steps, as the Born charges had missed their sum rule) (98 atoms): 1,782 s on 16 vCPUs (Intel Xeon).", "r²SCAN+rVV10 force constants in VASP, 4 runs (98 atoms): 618 to 2,576 s each on 16 vCPUs (AMD EPYC).", "r²SCAN+rVV10 elastic constants in VASP, 6 runs (98 to 103 atoms): 982 to 2,451 s each on 16 vCPUs (AMD EPYC, Intel Xeon).", "HSE06 levels in VASP, 4 runs (98 atoms): 178 to 370 s each on 16 vCPUs (AMD EPYC, Intel Xeon).", "r²SCAN optical spectrum in VASP, 4 runs (98 atoms): 680 to 1,467 s each on 16 vCPUs (AMD EPYC, Intel Xeon)."]}